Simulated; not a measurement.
{"formula": "AlVO4", "space_group": "I-4", "property": "point defect", "of": {"defect": "N on O's site"}, "method": {"name": "r²SCAN supercell at one k-point, searched from several starting structures in PBEsol, corrected for its size, and set against HSE06's band edges", "program": "VASP 6.6.1, with our DFT code for the band edges and the permittivity, and pydefect 0.10.1 for the correction", "known_error": "Twenty-four acceptors' levels were 0.26 eV from measured ones on average, and mostly too deep; formation energies were 0.5 eV off for Schottky and Frenkel pairs, nearly all in halides, and a like calculation of neutral oxygen vacancies was 0.8 eV off."}, "notes": ["Charges from +1 to −1 were calculated, in a supercell of 48 atoms whose images lie 11.1 Å apart. There, at one mean-value k-point, away from Γ, VASP relaxed ten defect structures with PBEsol, and then, with r²SCAN, the best at each charge that the defect held. A relaxation stops, often at its first step in the second functional, once it is predicted to gain under 4 meV more in the first or 8 meV in the second, and that gain is counted. One that runs out of steps may have up to 50 meV left. The size correction (after Kumagai and Oba) uses a static permittivity of 4.4 to 4.5 by axis.", "N₂ and O₂ are taken as no richer than at 1000 K and 1 bar, and all else is at 0 K.", "Each charge's spin was chosen at a k-point that splits degenerate levels, and in PBEsol unless another came close there, so a higher one may be the true one. Only the nearest neighbours are listed, so longer bonds may be left out. In such a compound of V, HSE06's gap may be too wide as well as too narrow, and the levels' depths err with it. The edges' error also passes into the formation energies of charged states, and of those with a shallow or localised carrier.", "The remaining notes are on the crystal's structure and ground state.", "In our tests on thirteen oxides of pentavalent V, the gap in r²SCAN was from 13% narrower than the measured one to 30% wider, and more often wider."], "caution": "Some of these results are doubtful; see the notes after them.", "values": {"host_band_gap_eV": 5.02, "stable_charges": [1, 0, -1], "transition_levels": [{"charges": "+1/0", "above_valence_band_eV": 1.26, "below_conduction_band_eV": 3.76}, {"charges": "0/-1", "above_valence_band_eV": 2.95, "below_conduction_band_eV": 2.07}], "formation_energy_with_fermi_level_at_valence_band_top_eV": {"+1": 3.41, "0": 4.67, "-1": 7.62}, "formation_energy_with_fermi_level_in_mid_gap_eV": 4.67, "growth_for_these_energies": {"favours_the_defect": "most", "chemical_potentials_from_elements_at_0_K_eV": {"N": -1.03, "O": -1.4}, "in_equilibrium_with": ["the phases into which the crystal would decompose, in its place", "N₂ gas at 1000 K and 1 bar", "solid V₂O₅ from our own calculations", "solid V₆O₁₃ from the Materials Project"]}, "unpaired_electrons": {"+1": 2, "0": 1, "-1": 0}, "capture_of_a_carrier": {"charge_before": -1, "captures": "hole", "zero_phonon_line_eV": 2.95, "relaxation_energy_eV": 0.98, "mean_phonon_energy_meV": 93, "huang_rhys_factor": 10.5, "classical_barrier_to_nonradiative_capture_eV": 0.99, "emission_peak_if_radiative_eV": 1.97, "emission_width_at_300_K_eV": 0.73}}, "structure": {"cell": {"a": 5.547, "c": 7.937}, "sites": [["Al", "2a", 0, 0, 0], ["V", "2c", 0, 0.5, 0.25], ["O", "8g", 0.0438, 0.2536, 0.1267]], "relaxed_in": "r²SCAN", "starting_structure": "a calculated one from the Open Quantum Materials Database"}, "ground_state": {"method": "r²SCAN", "program": "our DFT code", "energy_above_hull_meV_per_atom": 40, "magnetic_order": "none"}, "notes_on_the_results": {"notes": ["Aligned by the mean electrostatic potential, HSE06's valence-band top lies 0.74 eV below r²SCAN's, and its conduction-band bottom 0.50 eV above r²SCAN's, whose gap is 3.78 eV with the supercell's settings. Unless it is said below, a deep level stays put while those edges move, so its depth changes by that edge's shift.", "At a charge of −1, it has 1 V at 1.66 Å and 1 Al at 1.78 Å, where O had 1 V at 1.70 Å and 1 Al at 1.75 Å. At a charge of 0, with one unpaired electron and 67% of the atoms' spin on one N, it has 1 V at 1.77 Å and 1 Al at 1.85 Å, where O had 1 V at 1.70 Å and 1 Al at 1.75 Å. At a charge of +1, with two unpaired electrons and 65% of the atoms' spin on one N, it has 1 V at 1.90 Å and 1 Al at 1.91 Å, where O had 1 V at 1.70 Å and 1 Al at 1.75 Å.", "These energies put the crystal 6 meV per atom above its competing phases of other formulas, which is within the functional's error, so it is taken as level with them, which narrows the chemical potentials' range or fixes them.", "At a charge of −1 the defect can capture a hole from the valence-band top, which frees 2.95 eV. The atoms then move, by 1.7 amu^½ Å in mass-weighted distance, and give 0.98 eV to phonons, so the emission peaks at 1.97 eV. Of that relaxation, 0.36 eV is the correction for the cell's size, mostly for the ions' polarisation beyond it. The motion and its forces are only those within the cell. By the forces that set off that motion, the phonons' mean energy is 93 meV, and so the Huang–Rhys factor is 11. That makes the band 0.71 eV wide at half its height in the cold, and 0.73 eV at 300 K. The two states' parabolas cross 0.99 eV up, which is the classical barrier to capture without light. Any error in HSE06's gap passes into these energies. Stiff modes rule the phonons' mean energy, so the Huang–Rhys factor is a lower bound. The hole is taken from its band's edge, though by this method it first traps itself in this crystal, by 0.49 eV, which would lower the zero-phonon line by as much. In our tests in GaN, this method's emission peaks were 0.15 to 0.9 eV too low.", "At a charge of +1 at least one starting structure didn't settle, or rearranged the whole cell, and is left out.", "The remaining notes are on the crystal's structure and ground state.", "The crystal's relaxation moved far from the starting structure.", "The crystal lies 40 meV per atom above another structure of this formula, one from the Materials Project in space group P-1."]}, "run_times": {"this_property": ["Our DFT code, r²SCAN single point (6 atoms, 4×4×4 k-mesh): 5 s on 4 vCPUs (AMD EPYC).", "Our DFT code, HSE06 single point with band energies (6 atoms, 4×4×4 k-mesh, bands at 1 k-point): 13 s on 16 vCPUs (AMD EPYC).", "Our DFT code, r²SCAN single point with band energies (6 atoms, 6×6×6 k-mesh, bands at 4 k-points): 6 s on 4 vCPUs (AMD EPYC).", "Our DFT code, r²SCAN DFPT Γ-point phonons, permittivity and Born charges with their ground state (6 atoms, 4×4×4 k-mesh, further k-points of its own for the field's response): 20 s on 4 vCPUs (AMD EPYC).", "pydefect, finite-size charge corrections, 10 runs: 2 to 3 s each on 4 vCPUs (AMD EPYC), summing to 22 s.", "Its runs, timed or not, include those on the perfect crystal, and any on an element, but not those behind its hull of competing phases."]}}